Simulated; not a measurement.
{"formula": "YGaO3", "space_group": "Pnma", "property": "thermal expansion", "method": {"name": "the quasi-harmonic approximation to first order (Grüneisen's relation), by finite displacements in r²SCAN", "program": "The DFT code for the forces and stresses, with our own scripts for the phonons and their sums", "known_error": "In our test of r²SCAN on 31 insulators without moments, mostly simple and all bonded in three dimensions, the mean coefficient near 300 K was typically 9% from the measured one, and nine in ten were within 20%, while the seven whose axes were compared, all uniaxial, were typically 1 × 10⁻⁶/K off along an axis and 4 at worst, which a crystal that expands more may exceed."}, "notes": ["The phonons are frozen waves at 4 special wavevectors, in supercells of up to 40 atoms, with the crystal pulled and pushed by up to 0.8%.", "The modes and the stiffness are kept as at 0 K, so above 300 K a real crystal's coefficient usually rises further than these do.", "The full quasi-harmonic approximation, which lets the crystal soften as it swells and here, as a simplification, takes each frequency as a straight line in the strain, tends to overshoot in insulators.", "The listed modes are at the volume of 0 K, and their Grüneisen parameters are for pressure from all sides. A single mode's is less sure than a group's, above all at a low frequency.", "Left out are defects, melting and other changes of phase, and any anharmonicity beyond the modes' shift with strain.", "A mean coefficient is over the directions, and at one temperature unless a range is named. The bulk moduli are Reuss's bound. Those at 0 and 300 K are the static lattice's at those temperatures' volumes, so they have only the softening that comes from swelling. The modes are grouped by frequency, and their Grüneisen parameters are weighted by heat capacity. Those, the thermal pressures and any compliances are at the volume of 0 K with zero-point motion, and the mean coefficient is the thermal pressure over three times the modulus there.", "Wavevectors q are in the reciprocal axes of the conventional cell.", "The remaining notes are on the crystal's structure and ground state.", "The gap in r²SCAN is typically 20 to 30% too narrow, by our tests."], "structure": {"cell": {"a": 5.536, "b": 7.545, "c": 5.256}, "sites": [["Y", "4c", 0.0671, 0.25, 0.4821], ["Ga", "4a", 0, 0, 0], ["O", "4c", 0.4651, 0.25, 0.6057], ["O", "8d", 0.197, 0.5543, 0.6952]], "relaxed_in": "r²SCAN", "starting_structure": "a calculated one from the Materials Cloud three-dimensional crystals database, as copied in the data set Massive Atomic Diversity"}, "values": {"mean_linear_expansion_at_300_K_1e-6_per_K": 8.2, "expansion_by_axis_at_300_K_1e-6_per_K": {"a": 5.2, "b": 9.7, "c": 9.7}, "thermal_pressure_by_axis_at_300_K_MPa_per_K": {"a": 4.4, "b": 4.9, "c": 5.1}, "compliances_at_0_K_per_TPa": {"S11": 4.72, "S22": 5.09, "S33": 4.31, "S12": -1.83, "S13": -1.27, "S23": -1.39}, "mean_linear_expansion_by_temperature_1e-6_per_K": {"100 K": 3.2, "200 K": 6.5, "300 K": 8.2, "400 K": 9.1, "500 K": 9.5, "700 K": 9.9, "1000 K": 10.2, "1300 K": 10.3}, "mean_linear_expansion_from_300_to_1000_K_1e-6_per_K": 9.7, "fully_quasi_harmonic_expansion_at_300_K_1e-6_per_K": 8.5, "mean_gruneisen_parameter_at_300_K": 1.63, "mean_frequency_by_third_of_the_modes_cm-1": {"lowest": 165, "middle": 325, "highest": 535}, "gruneisen_parameter_by_third_of_the_modes": {"lowest": 1.7, "middle": 1.6, "highest": 1.6}, "part_of_mean_expansion_by_third_of_the_modes_1e-6_per_K": {"lowest": 3.5, "middle": 2.7, "highest": 2.0}, "thermal_pressure_at_300_K_MPa_per_K": 4.8, "zero_point_swelling_percent_of_volume": 0.75, "volume_at_300_K_Å3_per_atom": 11.1, "density_at_300_K_g_per_cm3": 6.18, "static_bulk_modulus_GPa": 200, "bulk_modulus_at_0_K_GPa": 195, "bulk_modulus_at_300_K_GPa": 192, "heat_capacity_at_constant_pressure_at_300_K_J_per_K_mol_atoms": 19.8, "specific_heat_at_300_K_J_per_g_K": 0.48, "calculated_wavevectors": [{"at": "q = (0, 1/2, 0)", "percent_of_zone": 25.0, "modes_as_cm-1_and_gruneisen_parameter": [[82, 1.3], [82, 1.3], [93, 1.1], [93, 1.1], [126, 2.8], [126, 2.8], [150, 2.1], [150, 2.1], [155, 1.8], [155, 1.8], [170, 1.83], [170, 1.83], [188, 1.87], [188, 1.87], [190, 1.47], [190, 1.47], [223, 1.95], [223, 1.95], [238, 1.64], [238, 1.64], [262, 1.47], [262, 1.47], [266, 1.54], [266, 1.54], [297, 1.82], [297, 1.82], [313, 1.24], [313, 1.24], [316, 1.68], [316, 1.68], [331, 1.41], [331, 1.41], [335, 1.19], [335, 1.19], [353, 1.53], [353, 1.53], [383, 2.66], [383, 2.66], [400, 1.79], [400, 1.79], [407, 1.44], [407, 1.44], [467, 2.47], [467, 2.47], [472, 1.42], [472, 1.42], [496, 1.1], [496, 1.1], [537, 1.03], [537, 1.03], [539, 1.55], [539, 1.55], [555, 1.3], [555, 1.3], [571, 1.68], [571, 1.68], [642, 1.69], [642, 1.69], [661, 1.66], [661, 1.66]]}, {"at": "q = (1/2, 1/2, 0)", "percent_of_zone": 25.0, "modes_as_cm-1_and_gruneisen_parameter": [[98, 2.4], [98, 2.4], [98, 2.4], [98, 2.4], [123, 1.5], [123, 1.5], [123, 1.5], [123, 1.5], [156, 1.6], [156, 1.6], [156, 1.6], [156, 1.6], [221, 1.88], [221, 1.88], [221, 1.88], [221, 1.88], [237, 1.93], [237, 1.93], [237, 1.93], [237, 1.93], [254, 1.5], [254, 1.5], [254, 1.5], [254, 1.5], [278, 1.22], [278, 1.22], [278, 1.22], [278, 1.22], [324, 1.43], [324, 1.43], [324, 1.43], [324, 1.43], [354, 1.68], [354, 1.68], [354, 1.68], [354, 1.68], [405, 1.71], [405, 1.71], [405, 1.71], [405, 1.71], [440, 1.62], [440, 1.62], [440, 1.62], [440, 1.62], [508, 1.9], [508, 1.9], [508, 1.9], [508, 1.9], [520, 1.67], [520, 1.67], [520, 1.67], [520, 1.67], [556, 0.98], [556, 0.98], [556, 0.98], [556, 0.98], [659, 1.66], [659, 1.66], [659, 1.66], [659, 1.66]]}, {"at": "q = (0, 1/2, 1/2)", "percent_of_zone": 25.0, "modes_as_cm-1_and_gruneisen_parameter": [[106, 0.7], [106, 0.7], [111, 1.3], [111, 1.3], [127, 0.9], [127, 0.9], [129, 2.2], [129, 2.2], [138, 2.5], [138, 2.5], [149, 1.6], [149, 1.6], [221, 2.26], [221, 2.26], [222, 1.8], [222, 1.8], [231, 1.56], [231, 1.56], [234, 1.83], [234, 1.83], [245, 1.64], [245, 1.64], [250, 1.56], [250, 1.56], [282, 1.24], [282, 1.24], [304, 1.68], [304, 1.68], [310, 1.48], [310, 1.48], [317, 1.05], [317, 1.05], [350, 1.65], [350, 1.65], [375, 2.33], [375, 2.33], [393, 1.37], [393, 1.37], [410, 2.03], [410, 2.03], [417, 2.15], [417, 2.15], [423, 1.29], [423, 1.29], [482, 2.08], [482, 2.08], [503, 1.7], [503, 1.7], [512, 1.81], [512, 1.81], [523, 1.52], [523, 1.52], [561, 1.02], [561, 1.02], [585, 1.08], [585, 1.08], [657, 1.62], [657, 1.62], [662, 1.62], [662, 1.62]]}, {"at": "q = (1/2, 1/2, 1/2)", "percent_of_zone": 25.0, "modes_as_cm-1_and_gruneisen_parameter": [[109, 1.8], [109, 1.8], [109, 1.8], [109, 1.8], [123, 1.6], [123, 1.6], [123, 1.6], [123, 1.6], [157, 1.0], [157, 1.0], [157, 1.0], [157, 1.0], [185, 1.3], [185, 1.3], [185, 1.3], [185, 1.3], [244, 1.96], [244, 1.96], [244, 1.96], [244, 1.96], [253, 1.67], [253, 1.67], [253, 1.67], [253, 1.67], [289, 1.36], [289, 1.36], [289, 1.36], [289, 1.36], [335, 1.64], [335, 1.64], [335, 1.64], [335, 1.64], [360, 1.76], [360, 1.76], [360, 1.76], [360, 1.76], [401, 1.64], [401, 1.64], [401, 1.64], [401, 1.64], [436, 1.64], [436, 1.64], [436, 1.64], [436, 1.64], [488, 1.99], [488, 1.99], [488, 1.99], [488, 1.99], [542, 1.49], [542, 1.49], [542, 1.49], [542, 1.49], [563, 1.17], [563, 1.17], [563, 1.17], [563, 1.17], [649, 1.63], [649, 1.63], [649, 1.63], [649, 1.63]]}]}, "ground_state": {"method": "r²SCAN", "program": "dft", "energy_above_hull_meV_per_atom": 31, "magnetic_order": "none"}, "notes_on_the_results": {"notes": ["As a check, a set that samples the zone more coarsely (one special wavevector, in a supercell of 40 atoms) gives a mean coefficient of 8.3 × 10⁻⁶/K and a mean Grüneisen parameter of 1.65, both at 300 K. Along an axis the two sets' coefficients differ by up to 0.9 × 10⁻⁶/K. Both sets were chosen by the learned potentials PET-OMAD and PET-MAD, which give 7.1 and 8.2 × 10⁻⁶/K for the mean coefficient at 300 K, on structures that the potentials relaxed and DFT didn't.", "In the coarser set of wavevectors, the Grüneisen parameters of the groups of modes differ by up to 0.07, and their mean frequencies by up to 1%.", "No mode at these wavevectors has a negative Grüneisen parameter.", "In DFT the crystal has no imaginary mode at the wavevectors that were calculated for these numbers, near the volume that zero-point motion gives it. It is stable throughout the zone in the learned potentials PET-OMAD, PET-MAD and PET-OMat, on structures that the potentials relaxed and DFT didn't.", "A separate calculation of its harmonic spectrum, by frozen waves, found no imaginary mode at its own wavevectors."]}, "run_times": {"this_property": ["The learned potential PET-OMAD, relaxation, and quasi-harmonic phonons in supercells (20-atom unit cell): 4.9 min on 4 vCPUs (AMD EPYC).", "The learned potential PET-MAD, relaxation, and quasi-harmonic phonons in supercells (20-atom unit cell): 7.2 min on 4 vCPUs (AMD EPYC).", "The learned potential PET-OMat, relaxation, and quasi-harmonic phonons in supercells (20-atom unit cell): 4.9 min on 4 vCPUs (AMD EPYC).", "r²SCAN single point, 30 runs (20 atoms, 96 k-points): 13 to 20 s each on 4 vCPUs (AMD EPYC), summing to 7.3 min.", "r²SCAN single point, 246 runs (40 atoms): from 8 s to 23 s (both of those: 24 k-points) on 16 vCPUs, summing to 56 min.", "Together these used 16 vCPU-hours."]}}